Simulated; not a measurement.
{"formula": "Bi4Sb2S9", "space_group": "C2/c", "property": "refractive index and optical absorption", "method": {"name": "r²SCAN+rVV10 by independent particles, moved to HSE06's gap, without excitons, local fields, phonons or spin–orbit coupling", "program": "dft", "known_error": "In our tests on 54 crystals with direct gaps over 1.2 eV, it missed the refractive index measured below the gap by 3% on average, while Abbe numbers were about a quarter too high, and absorption near the edge was often only half the measured."}, "notes": ["Local fields, which are strong in a molecule or a molecular ion, would lower the index most along its bonds, and can halve the birefringence. If p, d or f levels of Bi and Sb form a band edge, spin–orbit coupling mixes them, which can brighten a weak or forbidden transition, though not one that parity forbids, and can shrink the spread between polarisations.", "The onsets share the error of HSE06's gap. In our tests on 56 compounds of Tl, Pb or Bi, HSE06 without spin–orbit coupling missed the measured gap by 0.5 eV on average, and was usually too wide.", "Coordinates of k are in the reciprocal axes of the conventional cell.", "The remaining notes are on the crystal's structure and ground state.", "Without spin–orbit coupling, the gap in r²SCAN+rVV10 of a compound of Pb, Bi or Po can be far wider than the real one, as it is in PbTe and Bi₂Te₃.", "With spin–orbit coupling a gap in r²SCAN+rVV10 is usually too narrow, so it needn't be nearer the real one than the gap without."], "caution": "Some of these results are doubtful; see the notes after them.", "values": {"refractive_index_at_long_wavelengths": 3.16, "electronic_permittivity": 9.96, "refractive_index_at_589_nm": 3.78, "refractive_index_at_589_nm_by_polarisation": {"nearly perpendicular to the bc plane": 3.55, "at 8° from c": 3.75, "along b": 4.01}, "birefringence_at_long_wavelengths": 0.213, "birefringence_at_589_nm": 0.458, "abbe_number": null, "onset_of_direct_absorption_at_1_per_μm_eV": 2.32, "onset_above_band_gap_eV": 0.4, "onset_of_direct_absorption_at_10_per_μm_eV": 2.46, "direct_absorption_at_589_nm_per_μm": 0, "efficiency_of_an_ideal_solar_cell_0.5_μm_thick_by_direct_absorption_percent": 13.1}, "structure": {"cell": {"a": 11.401, "b": 7.698, "c": 18.958, "beta": 88.01}, "sites": [["Bi", "8f", 0.166, 0.0097, 0.4803], ["Bi", "8f", 0.163, 0.0125, 0.6793], ["Sb", "8f", 0.0095, 0.5002, 0.8457], ["S", "4e", 0, 0.7368, 0.25], ["S", "8f", 0.0174, 0.1599, 0.0731], ["S", "8f", 0.1506, 0.3332, 0.2657], ["S", "8f", 0.1582, 0.2522, 0.5791], ["S", "8f", 0.1767, 0.3496, 0.9035]], "relaxed_in": "r²SCAN+rVV10", "starting_structure": "a calculated one from the Alexandria database"}, "ground_state": {"method": "r²SCAN+rVV10", "program": "dft", "energy_above_hull_meV_per_atom": 75, "magnetic_order": "none"}, "notes_on_the_results": {"notes": ["Every transition is moved up by 0.44 eV, which makes the least direct gap 2.25 eV, as in HSE06. The band gap in HSE06 is 1.92 eV, and without phonons nothing is absorbed between the two.", "The transition across r²SCAN+rVV10's least direct gap, at a point near k = (0.56, 0, 0.52), is weak: its Kane energy 2|p|²/m is 0.18 eV, as a mean over polarisations. The first transition at that point whose mean Kane energy is 1 eV or more lies 0.25 eV higher.", "Some polarisation reaches 1 per μm at 2.29 eV, and at 2.38 eV all of them do, a spread of 0.09 eV. The first polarisation lies along b and the last at 11° from a, 90° apart.", "Up to 9 eV, the mean ε₂, smoothed, has a peak of 17 at 3.8 eV.", "The mean index rises by 0.7820 from 656 to 486 nm, for an Abbe number of 3.6, which doesn't count, since the crystal absorbs at or near those wavelengths.", "Sunlight (AM1.5G) offers 16.4 mA/cm² above the band gap of 1.92 eV, of which a film 500 nm thick on a mirror, with no reflection at its front, absorbs 8.9 by direct transitions. With only the radiative loss of a perfect absorber with that gap, a film's efficiency would be 13.1%. With so indirect a gap a real film also absorbs with a phonon's help, as silicon does, and could be far more efficient.", "Spin–orbit coupling, which is left out, narrows the least direct gap by 0.42 eV, and may move the onsets by as much. The absorption at 589 nm could then be much stronger. A solar cell's efficiency could be far from this one.", "The remaining notes are on the crystal's structure and ground state.", "The ground state's band edges weren't searched for again with spin–orbit coupling, so its gap with that may be too wide."]}, "run_times": {"this_property": ["HSE06 single point with band energies (30 atoms, 16 k-points, bands at 9 k-points): 96 s on 32 vCPUs (Intel Xeon).", "r²SCAN+rVV10 single point with independent-particle optics, 2 runs (30 atoms, 24 k-points): 33 s (1 k-point for the optics, 54 empty bands) and 12 min (148 empty bands) on 16 vCPUs (AMD EPYC).", "Together these used 4.3 vCPU-hours."]}}